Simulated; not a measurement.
{"formula": "Yb3Ir3Ga8", "space_group": "Immm", "property": "Bader charges", "method": {"name": "r²SCAN, with Bader's analysis of the density", "program": "our DFT code", "known_error": "In our tests on over 100 crystals, our DFT code's and VASP's mean charges of an element differed by 0.01 e in the median, and by about 0.3 e at most, in perchlorates, where our DFT code's match a calculation with all the electrons."}, "notes": ["Sites are numbered by element in the order of the structure's list, and are given only where an element's atoms differ by 0.05 e or more.", "A Bader charge is not an oxidation state: in a salt it's usually smaller, and in an alloy it also counts how the atoms share the space.", "Our own script averages the atoms' charges, and gives any maximum of the density on a bond between two like atoms of a non-metal or metalloid to those atoms.", "Electrons between the atoms, as in an electride, count as an atom's unless the density has a maximum there.", "The values leave out spin–orbit coupling.", "The remaining notes are on the crystal's structure and ground state.", "r²SCAN binds trivalent Yb too weakly, by about 0.6 eV for each Yb atom beyond its usual error, and divalent YbCl₂ by 0.4, in our tests against measurement. It also puts Yb's filled 4f levels too high, which narrows the gap of a compound of divalent Yb or closes it."], "caution": "The crystal's structure or ground state is in some doubt; see the notes after the results.", "values": {"mean_charges_e": {"Yb": 1.45, "Ir": -1.21, "Ga": -0.09}, "charges_of_unlike_sites_e": {"Ir1": -1.01, "Ir2": -1.31, "Ga1": 0.07, "Ga2": -0.25}, "mean_basin_volumes_Å3": {"Yb": 15.6, "Ir": 21.6, "Ga": 17.2}}, "structure": {"cell": {"a": 4.167, "b": 9.667, "c": 12.393}, "sites": [["Yb", "2a", 0, 0, 0], ["Yb", "4i", 0, 0, 0.3271], ["Ir", "2d", 0.5, 0, 0.5], ["Ir", "4h", 0, 0.2237, 0.5], ["Ga", "8l", 0, 0.2859, 0.1221], ["Ga", "8l", 0, 0.3673, 0.3299]], "relaxed_in": "r²SCAN", "starting_structure": "a calculated one from the Materials Project"}, "ground_state": {"method": "r²SCAN", "program": "our DFT code", "energy_above_hull_meV_per_atom": 77, "magnetic_order": "ferrimagnetic", "kind_of_order_is_decided_in_this_method": false}, "notes_on_the_results": {"notes": ["The remaining notes are on the crystal's structure and ground state.", "The magnetic order is undecided, since the lowest states are too close to rank with confidence. DFT often gives a metal weak moments that the real one lacks, so this one's may not be real.", "Spin–orbit coupling takes the ground state's density of states at the Fermi level from 0.89 to 1.44 per eV per atom. So large a change may come from a sharp peak, and is then unreliable.", "Spin–orbit coupling takes the ground state's largest spin moment from 0.30 to 0.15 μB."]}, "run_times": {"this_property": ["Our DFT code, r²SCAN single point with Bader charges (14 atoms, 384 k-points, spin-polarised): 24 min on 16 vCPUs (AMD EPYC)."]}}